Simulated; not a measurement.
{"formula": "RbPdAuCl6", "space_group": "Cm", "property": "Mössbauer parameters", "of": {"nucleus": "197Au"}, "method": {"name": "r²SCAN+rVV10", "program": "dft", "known_error": "Those of linear gold(I) were 11 to 38% too small, and those of square-planar gold(III) up to 1.9 mm/s off, most of all where the measured one is near zero."}, "notes": ["Spin–orbit coupling is left out, which can move the gradients at and beside Au. In our tests it moved some heavy elements' by next to nothing, and Bi's in Bi₂Se₃ by over half."], "caution": "The crystal's structure or ground state is in some doubt; see the notes after the results.", "values": {"sites": {"Au": {"isomer_shift_mm_per_s": null, "quadrupole_splitting_mm_per_s": 0.55, "Vzz_1e21_V_per_m2": 4.84, "asymmetry": 0.69, "Vzz_axis": "along b"}}}, "structure": {"cell": {"a": 11.711, "b": 4.114, "c": 10.724, "beta": 109.65}, "sites": [["Rb", "2a", 0, 0, 0], ["Pd", "2a", 0.4827, 0, 0.321], ["Au", "2a", 0.4971, 0, 0.6462], ["Cl", "2a", 0.3362, 0, 0.1168], ["Cl", "2a", 0.3457, 0, 0.4397], ["Cl", "2a", 0.3563, 0, 0.7504], ["Cl", "2a", 0.6314, 0, 0.2306], ["Cl", "2a", 0.6326, 0, 0.5307], ["Cl", "2a", 0.6492, 0, 0.8481]], "relaxed_in": "r²SCAN+rVV10", "starting_structure": "a calculated one from the Alexandria database"}, "ground_state": {"method": "r²SCAN+rVV10", "program": "dft", "energy_above_hull_meV_per_atom": 69, "magnetic_order": "none"}, "notes_on_the_results": {"notes": ["The parameters are for atoms at rest. Velocities are for the γ ray of 77.3 keV. The splitting has the sign of eQVzz, for the ground level's tabulated quadrupole moment Q of +547 mb (Stone, IAEA, INDC(NDS)-0833, 2021).", "At Au the isomer shift comes out as +0.87 mm/s.", "By Löwdin's projections in the DFT code, Au's d orbitals hold 9.25 electrons, and dxy + dx²−y² − (dxz + dyz)/2 − dz² is −0.58, with z along the axis of Vzz. These counts move charge from anions to cations, so they compare only between sites with like neighbours, and to about 0.03 electron. A positive imbalance makes Vzz more positive, but uneven p orbitals, which aren't counted, often outweigh it.", "The isomer shift is against a source in Pt, from the density at the nucleus by a straight line that is fitted to the measured shifts of 12 sites. It misses those by nearly a fifth of their range, so the shift isn't given as a value.", "The remaining notes are on the crystal's structure and ground state.", "The crystal's relaxation began in space group P1 with 9 atoms in the primitive cell, and ended within 0.03 Å of the higher symmetry of space group Cm.", "In our tests on compounds of Rh, Ir, Pd, Pt or Au with oxygen or a halogen, so narrow a gap in r²SCAN+rVV10 was typically 45 to 65% narrower than HSE06's, which may itself be too wide."]}, "run_times": {"this_property": ["r²SCAN+rVV10 single point with electric field gradients (9 atoms, 162 k-points): 86 s on 4 vCPUs (Intel Xeon).", "r²SCAN+rVV10 single point (9 atoms, 162 k-points): 12 s on 16 vCPUs (AMD EPYC).", "Together these used 8.9 vCPU-minutes."]}}